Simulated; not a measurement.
{"formula": "Zr2Ni4InAl", "space_group": "P-3m1", "property": "relaxed structure and formation energy", "method": {"name": "r²SCAN", "program": "dft", "known_error": "On alloys and other crystals with few anions or none in our tests, it missed measured formation enthalpies by 0.05 eV per atom and volumes by 1.5% on average. Its competing phases and elements may have used any of our builds. Put on one zero, their energies agreed within 0.13 meV per atom in nine of ten, but about one magnetic run in fifty ended in another state."}, "notes": ["A learned potential took the relaxation's first steps, and DFT finished it. No distortion of lower symmetry was looked for, except any that an order of spins or orbitals brings, so the crystal may be unstable against one.", "The hull is built from a list of measured and predicted phases of these elements, in the same method. Most of those were relaxed by a learned potential and then loosely by DFT, which in a few left the potential's cell as it was.", "In our tests the cohesive energies of 22 transition metals missed by 0.4 eV per atom on average, and a compound carries its elements' errors in proportion.", "The states at the Fermi level are averaged over about 0.1 eV.", "A label such as Ni1 counts that element's sites, in the structure's order.", "Our list of phases has no other structure of this formula, so none was compared."], "values": {"formation_energy_eV_per_atom": -0.516, "energy_above_hull_meV_per_atom": 30, "cohesive_energy_eV_per_atom": 5.01, "band_gap_eV": 0.0, "states_at_fermi_level_per_eV_per_atom": 0.64, "unenhanced_sommerfeld_coefficient_mJ_per_K2_per_mol_of_atoms": 1.5, "density_g_per_cm3": 7.63, "volume_Å3_per_atom": 15.21, "magnetic_order": "none", "dimensions_of_bonding": 3, "is_polar": false, "nearest_neighbours_Å": {"Ni–Al": 2.5, "Ni–In": 2.53, "Zr–Ni": 2.62}, "neighbours": {"Zr": "8 Ni at 2.62 to 2.82 Å, 3 Al at 3.11 Å and 3 In at 3.17 Å", "Ni1": "3 Al at 2.50 Å, 4 Ni (1 at 2.59 and 3 at 2.75 Å) and 4 Zr (1 at 2.62 and 3 at 2.75 Å)", "Ni2": "3 In at 2.53 Å, 4 Ni (1 at 2.59 and 3 at 2.86 Å) and 4 Zr (3 at 2.74 and 1 at 2.82 Å)", "In": "6 Ni at 2.53 Å and 6 Zr at 3.17 Å", "Al": "6 Ni at 2.50 Å and 6 Zr at 3.11 Å"}, "lowest_mixture_of_other_formulas": [{"formula": "Zr6Ni16Al7", "space_group": "Fm-3m", "share_of_atoms": 0.518, "formation_energy_eV_per_atom": -0.616, "structure_is_from": "Alexandria"}, {"formula": "ZrNiIn", "space_group": "Pmma", "share_of_atoms": 0.25, "formation_energy_eV_per_atom": -0.497, "structure_is_from": "Alexandria"}, {"formula": "ZrNi4In", "space_group": "F-43m", "share_of_atoms": 0.143, "formation_energy_eV_per_atom": -0.382, "structure_is_from": "the Materials Project"}, {"formula": "Zr2Ni2In", "space_group": "P4/mbm", "share_of_atoms": 0.089, "formation_energy_eV_per_atom": -0.546, "structure_is_from": "the Materials Project"}], "energy_above_that_mixture_meV_per_atom": 30}, "structure": {"cell": {"a": 4.183, "c": 8.033}, "sites": [["Zr", "2d", "1/3", "2/3", 0.2554], ["Ni", "2d", "1/3", "2/3", 0.582], ["Ni", "2d", "1/3", "2/3", 0.9048], ["In", "1a", 0, 0, 0], ["Al", "1b", 0, 0, 0.5]], "relaxed_in": "r²SCAN", "before_relaxation": {"source": "a calculated one from the Open Quantum Materials Database", "space_group": "P-3m1", "cell": {"a": 4.193, "c": 8.055}, "sites": [["Zr", "2d", "1/3", "2/3", 0.2556], ["Ni", "2d", "1/3", "2/3", 0.5827], ["Ni", "2d", "1/3", "2/3", 0.9035], ["In", "1a", 0, 0, 0], ["Al", "1b", 0, 0, 0.5]]}}, "notes_on_the_results": {"notes": ["The formation energy is relative to ω-Zr (lower in r²SCAN than its usual form), ferromagnetic fcc Ni, tetragonal In and fcc Al.", "No lower state came from starting with parallel or opposed spins."]}, "run_times": {"relaxation_and_ground_state": ["The learned potential PET-OMat, first guess at the structure, which DFT may not use (8 atoms): 13 s on 4 vCPUs (AMD EPYC).", "r²SCAN single point, 10 runs (8 atoms): from 15 s (450 k-points, light settings) to 34 s (375 k-points, spin-polarised, light settings) on 4 vCPUs (Intel Xeon), summing to 3.8 min.", "r²SCAN single point, 4 runs (16 atoms, spin-polarised, light settings): from 17 s (225 k-points) to 40 s (288 k-points) on 16 vCPUs (Intel Xeon), summing to 1.9 min.", "r²SCAN relaxation, 2 runs (8 atoms): 13 s (882 k-points, 4 steps) and 15 s (375 k-points, 5 steps) on 16 vCPUs (Intel Xeon).", "r²SCAN single point with band energies (8 atoms, 450 k-points, bands at 212 k-points): 11 s on 16 vCPUs (Intel Xeon).", "Together these used 57 vCPU-minutes."]}}